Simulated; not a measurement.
{"formula": "LaLu3S6", "space_group": "P2_1/m", "property": "Bader charges", "method": {"name": "r²SCAN, with Bader's analysis of the density", "program": "our DFT code", "known_error": "In our tests on over 100 crystals, our DFT code's and VASP's mean charges of an element differed by 0.01 e in the median, and by about 0.3 e at most, in perchlorates, where our DFT code's match a calculation with all the electrons."}, "notes": ["Sites are numbered by element in the order of the structure's list, and are given only where an element's atoms differ by 0.05 e or more.", "A Bader charge is not an oxidation state: in a salt it's usually smaller, and in an alloy it also counts how the atoms share the space.", "Our own script averages the atoms' charges, and gives any maximum of the density on a bond between two like atoms of a non-metal or metalloid to those atoms.", "The remaining notes are on the crystal's structure and ground state.", "The gap in r²SCAN is typically 20 to 30% too narrow, by our tests."], "structure": {"cell": {"a": 10.967, "b": 3.946, "c": 11.205, "beta": 109.06}, "sites": [["La", "2e", 0.0523, 0.25, 0.1974], ["Lu", "2e", 0.1614, 0.25, 0.589], ["Lu", "2e", 0.4468, 0.25, 0.3343], ["Lu", "2e", 0.6783, 0.25, 0.0002], ["S", "2e", 0.1234, 0.25, 0.9639], ["S", "2e", 0.3915, 0.25, 0.5555], ["S", "2e", 0.4778, 0.25, 0.1114], ["S", "2e", 0.7267, 0.25, 0.7684], ["S", "2e", 0.7994, 0.25, 0.2513], ["S", "2e", 0.9183, 0.25, 0.5893]], "relaxed_in": "r²SCAN", "starting_structure": "a calculated one from the Materials Project"}, "values": {"mean_charges_e": {"La": 1.92, "Lu": 2.01, "S": -1.32}, "charges_of_unlike_sites_e": {"S1": -1.3, "S2": -1.36, "S3": -1.31, "S4": -1.34, "S5": -1.3, "S6": -1.34}, "mean_basin_volumes_Å3": {"La": 20.3, "Lu": 13.9, "S": 27.9}}, "ground_state": {"method": "r²SCAN", "program": "our DFT code", "energy_above_hull_meV_per_atom": 0, "magnetic_order": "none"}, "run_times": {"this_property": ["Our DFT code, r²SCAN single point with Bader charges (20 atoms, 90 k-points): 20 s on 16 vCPUs (AMD EPYC)."]}}